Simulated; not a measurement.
{"formula": "H2SeO4", "space_group": "P2_12_12_1", "property": "band gap", "method": {"name": "HSE06, without phonons or spin–orbit coupling, but for the values that name the coupling", "program": "dft", "known_error": "In our tests on crystals of molecules or rare-gas atoms, HSE06's gap was 2 to 4.6 eV narrower than our G₀W₀'s and 3.8 narrower than one measured band gap, though 0.3 above one edge of absorption."}, "notes": ["HSE06's band edges were sought on its k-mesh, at points where the ground state's bands lie at or near their edges, and where its own levels pointed to a narrower gap. So a place that symmetry doesn't fix is usually taken from those bands, and is only rough.", "Coordinates of k are in the reciprocal axes of the conventional cell."], "structure": {"cell": {"a": 4.568, "b": 8.078, "c": 8.208}, "sites": [["H", "4a", 0.1996, 0.2264, 0.2033], ["H", "4a", 0.2458, 0.5432, 0.0004], ["Se", "4a", 0.1896, 0.9597, 0.1193], ["O", "4a", 0.0344, 0.8748, 0.2746], ["O", "4a", 0.0476, 0.1428, 0.5349], ["O", "4a", 0.0664, 0.5209, 0.5191], ["O", "4a", 0.15, 0.8576, 0.6692]], "relaxed_in": "r²SCAN+rVV10", "starting_structure": "a measured one from the Crystallography Open Database"}, "values": {"band_gap_eV": 5.73, "gap_type": "indirect", "valence_top_at": "near k = (0.45, 0, 0)", "conduction_bottom_at": "Γ", "least_direct_gap_eV": 5.79, "least_direct_gap_at": "Γ", "band_gap_with_spin_orbit_eV": 5.73}, "ground_state": {"method": "r²SCAN+rVV10", "program": "dft", "energy_above_hull_meV_per_atom": 19, "band_gap_eV": 4.32, "magnetic_order": "none"}, "notes_on_the_results": {"notes": ["Spin–orbit coupling doesn't change the gap in r²SCAN on this structure, and so is taken not to change HSE06's.", "The remaining notes are on the crystal's structure and ground state.", "Its volume ends 6% smaller than in the measured structure from which it began. The calculation leaves out thermal and zero-point expansion."]}, "run_times": {"this_property": ["HSE06 single point with band energies (28 atoms, 16 k-points, bands at 1 k-point): 17 s on 16 vCPUs (AMD EPYC).", "r²SCAN single point (28 atoms, 45 k-points): 14 s on 4 vCPUs (AMD EPYC).", "r²SCAN single point (28 atoms, 128 k-points): 14 s on 16 vCPUs (AMD EPYC).", "r²SCAN single point with band energies (28 atoms, 45 k-points, bands at 67 k-points): 13 s on 16 vCPUs (AMD EPYC).", "r²SCAN single point with band energies, 2 runs (28 atoms, 45 k-points): 17 s (bands at 7 k-points) and 21 s (bands at 15 k-points) on 4 vCPUs (AMD EPYC).", "r²SCAN+SOC single point with band energies (28 atoms, 45 k-points, with a search for the band edges over many further k-points): 73 s on 16 vCPUs (AMD EPYC).", "Together these used 35 vCPU-minutes.", "Of these, the runs added for a study of the band edges with spin–orbit coupling (methods run: r²SCAN, r²SCAN+SOC) used 30 vCPU-minutes.", "A calculation may also rest on runs that weren't added for it."]}}